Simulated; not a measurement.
{"material": "bilayer TaNi₂Te₃", "family": "van der Waals bilayers", "design": {"layer": "TaNi2Te3"}, "joint": "bilayer TaNi₂Te₃", "method": "Two layers in vacuum, at 0 K, with their atoms and lattice relaxed in r²SCAN+rVV10 (PAW, 500 eV, and 700 eV for the lattice). They are also pressed up to 1.2 Å closer and relaxed again, and the lower minimum is kept. Stiffnesses are those between the layers' centres of mass, with each plane of atoms free to move as a whole, and that for shear is the mean of two directions. The parted layers keep the joint's lattice. Where a crystal has two unlike gaps that alternate, only one is calculated. Band gaps are found on a k-mesh, where any spin–orbit shift is r²SCAN's, and any shift to HSE06 is interpolated from a mesh that may be coarser. Energies and forces have no spin–orbit coupling or dipole correction. No other stacking, magnetic order or charge-density wave is sought.", "check_against_measurements": {"summary": "Against the shear modes of few-layer graphene, hBN and 18 stacks of chalcogenides, measured by Raman scattering or pump and probe, the mean shear stiffness was 38% off in a change between two of them, and it met the check's bar only without Bi₂Te₃ (Zhao et al., 2014), which had been set aside beforehand. It was too low in every case, and by 26 to 62% in the tellurides, among them MnBi₂Te₄ (Bartram et al., 2022), the only magnet or ternary, and one crystal's softer direction was threefold off (Froehlicher et al., 2017). Against breathing modes the normal stiffness was too low in 17 of 20 crystals, and most of its error is from Bi₂Te₃ and MnBi₂Te₄, whose measurements others contradict. The gap was 0.15 Å wider on average than 26 bulk crystals' (Crystallography Open Database), or 0.08 Å without the four whose outermost atoms are pnictogens. The work of separation missed its bar, and at 0.19 J/m² off in a change did no better than predicting none.", "properties": {"shear stiffness": {"bar": "met", "least_change_taken_as_resolved": "40%"}, "normal stiffness": {"bar": "missed, with an error in a change of 76% on all 20 crystals, against a bar of 28%, and 104% for predicting no change", "least_change_taken_as_resolved": "80%"}, "gap between the layers": {"bar": "missed, with an error in a change of 0.33 Å, against a bar of 0.15, and 0.64 for predicting no change", "least_change_taken_as_resolved": "0.35 Å"}}, "failed": {"work of separation": "an error in a change of 0.19 J/m², against a bar of 0.10 and 0.19 for predicting no change"}}, "start": "The layers began as they lie in a library's structure of the crystal, which a learned potential had relaxed. Their gap began at 3.30 Å. Once relaxed, they were pressed 1.2 Å closer and relaxed again, which led to the same energy, within 0.002 J/m².", "spins": "The spins began parallel. The cell's moment is 0.00 μB.", "k_mesh": [15, 5], "values": {"normal_stiffness_GPa_per_nm": 54.7, "breathing_mode_per_cm": 23.1, "breathing_mode_share_of_rigid_motion": 1.0, "shear_stiffness_GPa_per_nm": 15.3, "shear_modes_per_cm": [11.9, 12.5], "gap_between_outermost_nuclei_angstrom": 3.131, "nearest_atoms": "Te–Te", "nearest_distance_angstrom": 3.89, "work_of_separation_J_per_m2": 0.351, "rigid_pull_angstrom_and_J_per_m2": [[-0.362, 0.0523], [-0.182, 0.0112], [-0.002, 0.0], [0.178, 0.0078], [0.358, 0.0268], [0.538, 0.0518], [0.718, 0.0793], [0.898, 0.107], [1.078, 0.1334]], "one_layer_as_it_lies_in_the_joint": {"method": "r²SCAN+rVV10 without spin–orbit coupling", "band_gap_eV": 0}, "bilayer": {"method": "r²SCAN+rVV10 without spin–orbit coupling", "band_gap_eV": 0}}, "structure_before_relaxing": {"lattice_angstrom": [[3.7226, 0.0, 0.0], [0.0, 10.6929, 0.0], [0.0, 0.0, 25.92]], "symbols": ["Ta", "Te", "Ni", "Ni", "Te", "Te", "Te", "Ni", "Ta", "Ni", "Te", "Te", "Ta", "Te", "Ni", "Ni", "Te", "Te", "Te", "Ni", "Ta", "Ni", "Te", "Te"], "positions_angstrom": [[2.792, 5.944, 9.301], [2.792, 2.895, 11.285], [0.931, 4.169, 10.113], [0.931, 8.138, 9.402], [0.931, 6.448, 11.308], [2.792, 8.15, 7.714], [0.931, 4.679, 7.463], [2.792, 3.405, 8.635], [0.931, 1.63, 9.446], [2.792, 10.128, 9.345], [0.931, 10.117, 11.033], [2.792, 1.126, 7.44], [2.792, 2.824, 16.474], [2.792, 10.469, 18.457], [0.931, 1.05, 17.285], [0.931, 5.019, 16.575], [0.931, 3.328, 18.48], [2.792, 5.031, 14.887], [0.931, 1.559, 14.635], [2.792, 0.286, 15.807], [0.931, 9.204, 16.619], [2.792, 7.009, 16.518], [0.931, 6.997, 18.206], [2.792, 8.7, 14.612]], "layer": [0, 0, 0, 0, 0, 0, 0, 0, 0, 0, 0, 0, 1, 1, 1, 1, 1, 1, 1, 1, 1, 1, 1, 1]}, "structure": {"lattice_angstrom": [[3.6857, 0.0, 0.0], [0.0, 10.6316, 0.0], [0.0, 0.0, 25.92]], "symbols": ["Ta", "Te", "Ni", "Ni", "Te", "Te", "Te", "Ni", "Ta", "Ni", "Te", "Te", "Ta", "Te", "Ni", "Ni", "Te", "Te", "Te", "Ni", "Ta", "Ni", "Te", "Te"], "positions_angstrom": [[2.764, 5.928, 9.374], [2.764, 2.891, 11.386], [0.921, 4.165, 10.208], [0.921, 8.098, 9.485], [0.921, 6.432, 11.396], [2.764, 8.129, 7.779], [0.921, 4.649, 7.538], [2.764, 3.393, 8.74], [0.921, 1.623, 9.551], [2.764, 10.082, 9.437], [0.921, 10.049, 11.139], [2.764, 1.128, 7.533], [2.764, 2.806, 16.371], [2.764, 10.412, 18.384], [0.921, 1.036, 17.182], [0.921, 4.979, 16.485], [0.921, 3.301, 18.389], [2.764, 5.011, 14.783], [0.921, 1.538, 14.536], [2.764, 0.264, 15.714], [0.921, 9.132, 16.548], [2.764, 6.963, 16.437], [0.921, 6.932, 18.143], [2.764, 8.629, 14.526]], "layer": [0, 0, 0, 0, 0, 0, 0, 0, 0, 0, 0, 0, 1, 1, 1, 1, 1, 1, 1, 1, 1, 1, 1, 1]}, "run_times": ["r²SCAN+rVV10 relaxation of the lattice in the DFT code, 2 runs (24 atoms): 519 to 1,105 s each on 16 vCPUs (AMD EPYC).", "r²SCAN+rVV10 relaxation, 3 runs (12 to 24 atoms): 80 to 237 s each on 16 vCPUs (AMD EPYC).", "r²SCAN+rVV10 single points, 78 runs (24 atoms): 56 to 636 s each on 16 vCPUs (AMD EPYC, Intel Xeon).", "r²SCAN+rVV10 band edges, 2 runs (12 to 24 atoms): 124 to 291 s each on 16 vCPUs (AMD EPYC)."]}